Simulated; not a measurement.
{"formula": "Ca3Sn2O7", "space_group": "Cmc2_1", "property": "shifts of the vibrations at Γ with pressure", "method": {"name": "harmonic modes at Γ, from force constants by perturbation theory in r²SCAN, in cells with 2% less and more volume, with the shape and atoms relaxed", "program": "The DFT code, with our own scripts for the modes and their slopes", "known_error": "In our tests on 14 insulators without moments, half of 62 measured slopes, all under 10 cm⁻¹ per GPa, were met within 0.4, and nine in ten within 1.1."}, "notes": ["A Grüneisen parameter is −d ln ν/d ln V, and a slope is that times the frequency over the bulk modulus, both at zero pressure and 0 K.", "In our tests, two codes' Grüneisen parameters differed by up to 0.15 for lines above 170 cm⁻¹, and mostly by up to 0.4 for those from 90 to 150, and none under 90 was compared. For a line near 90 cm⁻¹ that pressure softens fast, they were −5.9 and −4.4.", "Polar modes are taken at their transverse frequencies.", "The values leave out spin–orbit coupling.", "The remaining notes are on the crystal's structure and ground state.", "The gap in r²SCAN is typically 20 to 30% too narrow, by our tests."], "caution": "The crystal's structure or ground state is in some doubt; see the notes after the results.", "values": {"highest_mode_slope_cm-1_per_GPa": 6.7, "highest_mode_gruneisen_parameter": 1.37, "least_gruneisen_parameter_of_modes_from_50_cm-1": 0.5, "modes": [{"frequency_cm-1": 96, "symmetry": "A2", "allowed_in": "Raman", "gruneisen_parameter": 0.5, "slope_cm-1_per_GPa": 0.3, "kinetic_energy_and_motion": "Sn 62%, O 25%"}, {"frequency_cm-1": 98, "symmetry": "B1", "allowed_in": "Raman and infrared", "gruneisen_parameter": 0.5, "slope_cm-1_per_GPa": 0.4, "kinetic_energy_and_motion": "Sn 62%, O 24%"}, {"frequency_cm-1": 132, "symmetry": "A1", "allowed_in": "Raman and infrared", "gruneisen_parameter": 1.5, "slope_cm-1_per_GPa": 1.4, "kinetic_energy_and_motion": "Ca 50%, Sn 36%"}, {"frequency_cm-1": 144, "symmetry": "A1", "allowed_in": "Raman and infrared", "gruneisen_parameter": 2.5, "slope_cm-1_per_GPa": 2.4, "kinetic_energy_and_motion": "O 52%, Ca 45%"}, {"frequency_cm-1": 150, "symmetry": "A2", "allowed_in": "Raman", "gruneisen_parameter": 1.1, "slope_cm-1_per_GPa": 1.2, "kinetic_energy_and_motion": "Ca 57%, Sn 31%"}, {"frequency_cm-1": 155, "symmetry": "B1", "allowed_in": "Raman and infrared", "gruneisen_parameter": 1.9, "slope_cm-1_per_GPa": 2.0, "kinetic_energy_and_motion": "O 48%, Ca 31%, Sn 21%"}, {"frequency_cm-1": 157, "symmetry": "B2", "allowed_in": "Raman and infrared", "gruneisen_parameter": 1.3, "slope_cm-1_per_GPa": 1.4, "kinetic_energy_and_motion": "Ca 47%, Sn 38%"}, {"frequency_cm-1": 163, "symmetry": "B2", "allowed_in": "Raman and infrared", "gruneisen_parameter": 1.0, "slope_cm-1_per_GPa": 1.1, "kinetic_energy_and_motion": "Ca 82%"}, {"frequency_cm-1": 165, "symmetry": "A2", "allowed_in": "Raman", "gruneisen_parameter": 1.0, "slope_cm-1_per_GPa": 1.1, "kinetic_energy_and_motion": "Sn 61%, Ca 27%"}, {"frequency_cm-1": 168, "symmetry": "A1", "allowed_in": "Raman and infrared", "gruneisen_parameter": 1.0, "slope_cm-1_per_GPa": 1.2, "kinetic_energy_and_motion": "Ca 63%, O 25%"}, {"frequency_cm-1": 175, "symmetry": "A2", "allowed_in": "Raman", "gruneisen_parameter": 2.2, "slope_cm-1_per_GPa": 2.6, "kinetic_energy_and_motion": "Ca 72%, Sn 19%"}, {"frequency_cm-1": 180, "symmetry": "A1", "allowed_in": "Raman and infrared", "gruneisen_parameter": 1.35, "slope_cm-1_per_GPa": 1.6, "kinetic_energy_and_motion": "Sn 62%, O 25%"}, {"frequency_cm-1": 182, "symmetry": "B2", "allowed_in": "Raman and infrared", "gruneisen_parameter": 2.04, "slope_cm-1_per_GPa": 2.5, "kinetic_energy_and_motion": "O 52%, Ca 40%"}, {"frequency_cm-1": 202, "symmetry": "B2", "allowed_in": "Raman and infrared", "gruneisen_parameter": 1.01, "slope_cm-1_per_GPa": 1.4, "kinetic_energy_and_motion": "Sn 55%, Ca 37%"}, {"frequency_cm-1": 204, "symmetry": "B1", "allowed_in": "Raman and infrared", "gruneisen_parameter": 1.16, "slope_cm-1_per_GPa": 1.6, "kinetic_energy_and_motion": "Ca 51%, O 43%"}, {"frequency_cm-1": 206, "symmetry": "B1", "allowed_in": "Raman and infrared", "gruneisen_parameter": 1.99, "slope_cm-1_per_GPa": 2.8, "kinetic_energy_and_motion": "Ca 45%, O 33%, Sn 22%"}, {"frequency_cm-1": 209, "symmetry": "A1", "allowed_in": "Raman and infrared", "gruneisen_parameter": 1.52, "slope_cm-1_per_GPa": 2.2, "kinetic_energy_and_motion": "Ca 66%, Sn 29%"}, {"frequency_cm-1": 212, "symmetry": "A2", "allowed_in": "Raman", "gruneisen_parameter": 1.48, "slope_cm-1_per_GPa": 2.1, "kinetic_energy_and_motion": "O 50%, Ca 44%"}, {"frequency_cm-1": 216, "symmetry": "B1", "allowed_in": "Raman and infrared", "gruneisen_parameter": 1.16, "slope_cm-1_per_GPa": 1.7, "kinetic_energy_and_motion": "Ca 41%, Sn 34%, O 25%"}, {"frequency_cm-1": 221, "symmetry": "B2", "allowed_in": "Raman and infrared", "gruneisen_parameter": 1.66, "slope_cm-1_per_GPa": 2.5, "kinetic_energy_and_motion": "O 44%, Ca 31%, Sn 24%"}, {"frequency_cm-1": 222, "symmetry": "A2", "allowed_in": "Raman", "gruneisen_parameter": 1.52, "slope_cm-1_per_GPa": 2.3, "kinetic_energy_and_motion": "Ca 63%, O 21%, Sn 16%"}, {"frequency_cm-1": 235, "symmetry": "B1", "allowed_in": "Raman and infrared", "gruneisen_parameter": 1.28, "slope_cm-1_per_GPa": 2.0, "kinetic_energy_and_motion": "Ca 82%"}, {"frequency_cm-1": 238, "symmetry": "A2", "allowed_in": "Raman", "gruneisen_parameter": 0.61, "slope_cm-1_per_GPa": 1.0, "kinetic_energy_and_motion": "O 56%, Ca 23%, Sn 21%"}, {"frequency_cm-1": 245, "symmetry": "A1", "allowed_in": "Raman and infrared", "gruneisen_parameter": 1.04, "slope_cm-1_per_GPa": 1.7, "kinetic_energy_and_motion": "O 57%, Ca 38%"}, {"frequency_cm-1": 246, "symmetry": "B2", "allowed_in": "Raman and infrared", "gruneisen_parameter": 1.84, "slope_cm-1_per_GPa": 3.1, "kinetic_energy_and_motion": "Ca 84%"}, {"frequency_cm-1": 248, "symmetry": "A1", "allowed_in": "Raman and infrared", "gruneisen_parameter": 1.46, "slope_cm-1_per_GPa": 2.5, "kinetic_energy_and_motion": "Ca 61%, O 35%"}, {"frequency_cm-1": 255, "symmetry": "B2", "allowed_in": "Raman and infrared", "gruneisen_parameter": 1.57, "slope_cm-1_per_GPa": 2.7, "kinetic_energy_and_motion": "Ca 59%, Sn 31%"}, {"frequency_cm-1": 262, "symmetry": "B1", "allowed_in": "Raman and infrared", "gruneisen_parameter": 1.11, "slope_cm-1_per_GPa": 2.0, "kinetic_energy_and_motion": "O 73%"}, {"frequency_cm-1": 267, "symmetry": "B2", "allowed_in": "Raman and infrared", "gruneisen_parameter": 1.05, "slope_cm-1_per_GPa": 1.9, "kinetic_energy_and_motion": "O 77%"}, {"frequency_cm-1": 269, "symmetry": "A1", "allowed_in": "Raman and infrared", "gruneisen_parameter": 1.29, "slope_cm-1_per_GPa": 2.4, "kinetic_energy_and_motion": "O 86%"}, {"frequency_cm-1": 270, "symmetry": "A2", "allowed_in": "Raman", "gruneisen_parameter": 1.83, "slope_cm-1_per_GPa": 3.4, "kinetic_energy_and_motion": "Ca 56%, O 32%"}, {"frequency_cm-1": 293, "symmetry": "A1", "allowed_in": "Raman and infrared", "gruneisen_parameter": 2.32, "slope_cm-1_per_GPa": 4.6, "kinetic_energy_and_motion": "Ca 56%, O 43%"}, {"frequency_cm-1": 295, "symmetry": "A2", "allowed_in": "Raman", "gruneisen_parameter": 1.03, "slope_cm-1_per_GPa": 2.1, "kinetic_energy_and_motion": "Sn 42%, O 30%, Ca 28%"}, {"frequency_cm-1": 295, "symmetry": "B2", "allowed_in": "Raman and infrared", "gruneisen_parameter": 1.67, "slope_cm-1_per_GPa": 3.4, "kinetic_energy_and_motion": "O 53%, Ca 34%"}, {"frequency_cm-1": 297, "symmetry": "A1", "allowed_in": "Raman and infrared", "gruneisen_parameter": 1.36, "slope_cm-1_per_GPa": 2.8, "kinetic_energy_and_motion": "O 74%, Sn 16%"}, {"frequency_cm-1": 299, "symmetry": "B1", "allowed_in": "Raman and infrared", "gruneisen_parameter": 1.24, "slope_cm-1_per_GPa": 2.5, "kinetic_energy_and_motion": "Ca 35%, O 33%, Sn 32%"}, {"frequency_cm-1": 309, "symmetry": "A1", "allowed_in": "Raman and infrared", "gruneisen_parameter": 1.67, "slope_cm-1_per_GPa": 3.5, "kinetic_energy_and_motion": "Ca 38%, Sn 37%, O 25%"}, {"frequency_cm-1": 313, "symmetry": "B1", "allowed_in": "Raman and infrared", "gruneisen_parameter": 1.45, "slope_cm-1_per_GPa": 3.1, "kinetic_energy_and_motion": "O 44%, Ca 31%, Sn 25%"}, {"frequency_cm-1": 331, "symmetry": "A2", "allowed_in": "Raman", "gruneisen_parameter": 1.06, "slope_cm-1_per_GPa": 2.4, "kinetic_energy_and_motion": "O 90%"}, {"frequency_cm-1": 334, "symmetry": "B2", "allowed_in": "Raman and infrared", "gruneisen_parameter": 1.42, "slope_cm-1_per_GPa": 3.2, "kinetic_energy_and_motion": "O 75%, Ca 20%"}, {"frequency_cm-1": 337, "symmetry": "B1", "allowed_in": "Raman and infrared", "gruneisen_parameter": 1.98, "slope_cm-1_per_GPa": 4.5, "kinetic_energy_and_motion": "O 85%"}, {"frequency_cm-1": 348, "symmetry": "A1", "allowed_in": "Raman and infrared", "gruneisen_parameter": 1.92, "slope_cm-1_per_GPa": 4.5, "kinetic_energy_and_motion": "O 82%"}, {"frequency_cm-1": 355, "symmetry": "B2", "allowed_in": "Raman and infrared", "gruneisen_parameter": 1.42, "slope_cm-1_per_GPa": 3.4, "kinetic_energy_and_motion": "O 75%, Sn 15%"}, {"frequency_cm-1": 370, "symmetry": "A2", "allowed_in": "Raman", "gruneisen_parameter": 1.79, "slope_cm-1_per_GPa": 4.5, "kinetic_energy_and_motion": "O 81%"}, {"frequency_cm-1": 381, "symmetry": "B2", "allowed_in": "Raman and infrared", "gruneisen_parameter": 1.56, "slope_cm-1_per_GPa": 4.0, "kinetic_energy_and_motion": "O 77%, Sn 17%"}, {"frequency_cm-1": 385, "symmetry": "A1", "allowed_in": "Raman and infrared", "gruneisen_parameter": 1.2, "slope_cm-1_per_GPa": 3.1, "kinetic_energy_and_motion": "O 86%"}, {"frequency_cm-1": 389, "symmetry": "B1", "allowed_in": "Raman and infrared", "gruneisen_parameter": 1.63, "slope_cm-1_per_GPa": 4.3, "kinetic_energy_and_motion": "O 82%"}, {"frequency_cm-1": 405, "symmetry": "A2", "allowed_in": "Raman", "gruneisen_parameter": 1.2, "slope_cm-1_per_GPa": 3.3, "kinetic_energy_and_motion": "O 95%"}, {"frequency_cm-1": 417, "symmetry": "B2", "allowed_in": "Raman and infrared", "gruneisen_parameter": 1.21, "slope_cm-1_per_GPa": 3.4, "kinetic_energy_and_motion": "O 88%"}, {"frequency_cm-1": 420, "symmetry": "B1", "allowed_in": "Raman and infrared", "gruneisen_parameter": 0.97, "slope_cm-1_per_GPa": 2.8, "kinetic_energy_and_motion": "O 89%"}, {"frequency_cm-1": 422, "symmetry": "B2", "allowed_in": "Raman and infrared", "gruneisen_parameter": 1.01, "slope_cm-1_per_GPa": 2.9, "kinetic_energy_and_motion": "O 94%"}, {"frequency_cm-1": 428, "symmetry": "A1", "allowed_in": "Raman and infrared", "gruneisen_parameter": 1.22, "slope_cm-1_per_GPa": 3.6, "kinetic_energy_and_motion": "O 95%"}, {"frequency_cm-1": 444, "symmetry": "A2", "allowed_in": "Raman", "gruneisen_parameter": 1.35, "slope_cm-1_per_GPa": 4.1, "kinetic_energy_and_motion": "O 99%"}, {"frequency_cm-1": 462, "symmetry": "B2", "allowed_in": "Raman and infrared", "gruneisen_parameter": 1.2, "slope_cm-1_per_GPa": 3.8, "kinetic_energy_and_motion": "O 99%"}, {"frequency_cm-1": 484, "symmetry": "A1", "allowed_in": "Raman and infrared", "gruneisen_parameter": 1.24, "slope_cm-1_per_GPa": 4.1, "kinetic_energy_and_motion": "O 87%"}, {"frequency_cm-1": 492, "symmetry": "B1", "allowed_in": "Raman and infrared", "gruneisen_parameter": 2.32, "slope_cm-1_per_GPa": 7.8, "kinetic_energy_and_motion": "O 100%; stretches Sn–O"}, {"frequency_cm-1": 498, "symmetry": "A2", "allowed_in": "Raman", "gruneisen_parameter": 1.84, "slope_cm-1_per_GPa": 6.2, "kinetic_energy_and_motion": "O 98%; stretches Sn–O"}, {"frequency_cm-1": 499, "symmetry": "A1", "allowed_in": "Raman and infrared", "gruneisen_parameter": 2.21, "slope_cm-1_per_GPa": 7.5, "kinetic_energy_and_motion": "O 100%; stretches Sn–O"}, {"frequency_cm-1": 541, "symmetry": "B2", "allowed_in": "Raman and infrared", "gruneisen_parameter": 1.62, "slope_cm-1_per_GPa": 6.0, "kinetic_energy_and_motion": "O 94%; stretches Sn–O"}, {"frequency_cm-1": 580, "symmetry": "A2", "allowed_in": "Raman", "gruneisen_parameter": 1.57, "slope_cm-1_per_GPa": 6.2, "kinetic_energy_and_motion": "O 93%; stretches Sn–O"}, {"frequency_cm-1": 586, "symmetry": "B1", "allowed_in": "Raman and infrared", "gruneisen_parameter": 1.58, "slope_cm-1_per_GPa": 6.3, "kinetic_energy_and_motion": "O 94%; stretches Sn–O"}, {"frequency_cm-1": 599, "symmetry": "A1", "allowed_in": "Raman and infrared", "gruneisen_parameter": 1.77, "slope_cm-1_per_GPa": 7.2, "kinetic_energy_and_motion": "O 95%; stretches Sn–O"}, {"frequency_cm-1": 601, "symmetry": "B1", "allowed_in": "Raman and infrared", "gruneisen_parameter": 1.74, "slope_cm-1_per_GPa": 7.1, "kinetic_energy_and_motion": "O 95%; stretches Sn–O"}, {"frequency_cm-1": 609, "symmetry": "A2", "allowed_in": "Raman", "gruneisen_parameter": 1.81, "slope_cm-1_per_GPa": 7.5, "kinetic_energy_and_motion": "O 96%; stretches Sn–O"}, {"frequency_cm-1": 609, "symmetry": "A1", "allowed_in": "Raman and infrared", "gruneisen_parameter": 1.2, "slope_cm-1_per_GPa": 5.0, "kinetic_energy_and_motion": "O 91%; stretches Sn–O"}, {"frequency_cm-1": 618, "symmetry": "B2", "allowed_in": "Raman and infrared", "gruneisen_parameter": 1.75, "slope_cm-1_per_GPa": 7.4, "kinetic_energy_and_motion": "O 96%; stretches Sn–O"}, {"frequency_cm-1": 680, "symmetry": "B1", "allowed_in": "Raman and infrared", "gruneisen_parameter": 1.24, "slope_cm-1_per_GPa": 5.8, "kinetic_energy_and_motion": "O 94%; stretches Sn–O"}, {"frequency_cm-1": 701, "symmetry": "B2", "allowed_in": "Raman and infrared", "gruneisen_parameter": 1.41, "slope_cm-1_per_GPa": 6.7, "kinetic_energy_and_motion": "O 99%; stretches Sn–O"}, {"frequency_cm-1": 712, "symmetry": "A2", "allowed_in": "Raman", "gruneisen_parameter": 1.37, "slope_cm-1_per_GPa": 6.7, "kinetic_energy_and_motion": "O 99%; stretches Sn–O"}], "bulk_modulus_GPa": 147, "percent_change_of_axes_for_1_percent_of_volume": {"a": 0.32, "b": 0.37, "c": 0.31}}, "structure": {"cell": {"a": 19.661, "b": 5.561, "c": 5.72}, "sites": [["Ca", "4a", 0, 0.2362, 0], ["Ca", "8b", 0.1916, 0.2416, 0.1119], ["Sn", "8b", 0.1003, 0.2512, 0.555], ["O", "4a", 0, 0.3542, 0.5934], ["O", "8b", 0.0783, 0.0521, 0.255], ["O", "8b", 0.1212, 0.4483, 0.8524], ["O", "8b", 0.2003, 0.16, 0.5185]], "relaxed_in": "r²SCAN", "starting_structure": "a calculated one from the Materials Project"}, "ground_state": {"method": "r²SCAN", "program": "dft", "energy_above_hull_meV_per_atom": 25, "magnetic_order": "none"}, "notes_on_the_results": {"notes": ["A separate calculation of its harmonic spectrum, by frozen waves, found no imaginary mode at its own wavevectors.", "The remaining notes are on the crystal's structure and ground state.", "Learned potentials relaxed some other structures of this formula and put them higher, and DFT didn't calculate them, so one may still be lower."]}, "run_times": {"this_property": ["r²SCAN relaxation in a fixed cell, 6 runs (24 atoms, 160 k-points): from 28 s (3 steps) to 45 s (5 steps) on 16 vCPUs (AMD EPYC), summing to 3.5 min.", "r²SCAN DFPT Γ-point phonons with their ground state, 3 runs (24 atoms, 36 k-points): 38 to 94 s each on 16 vCPUs, summing to 2.8 min.", "Together these used 1.7 vCPU-hours."]}}